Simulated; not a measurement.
{"material": "Si₀.₂₁₈₇₅Ge₀.₇₈₁₂₅/Ge on Si₀.₀₆₂₅Ge₀.₉₃₇₅(001)", "family": "junctions of silicon, germanium and tin", "design": {"substrate": "Si0.0625Ge0.9375", "face": "001", "first": "Si0.21875Ge0.78125", "second": "Ge"}, "junction": "Si₀.₂₁₈₇₅Ge₀.₇₈₁₂₅/Ge on Si₀.₀₆₂₅Ge₀.₉₃₇₅(001)", "substrate": "Si0.0625Ge0.9375", "face": "001", "method": "VASP. Each layer is strained to the substrate's lattice and relaxed in r²SCAN+rVV10. Its band edges are HSE06's, plus the shift that spin–orbit coupling gives the valence edge in r²SCAN. A superlattice of the two, relaxed in r²SCAN, lines them up. An alloy's conduction edge is the centre of its lowest unfolded valley. Its valence edge comes from the centre of its cell's three top levels, split again by the standard three-band formula, with its parents' calculated splitting under this strain and the cell's own strength of spin–orbit coupling.", "check_against_measurements": {"summary": "Against 19 measured junctions on (001), the barrier for holes missed by 0.10 eV on average, which passed narrowly. Most were measured by only one laboratory each, 17 have pure silicon as one side, and only three differ in tin, by up to 10%. The four barriers for electrons all join silicon to alloys with at most 35% germanium, so those in germanium-rich or tin alloys are unchecked, as are junctions of germanium with its tin alloys, the (110) face and the gaps.", "properties": {"barrier for holes": {"bar": "met", "least_change_taken_as_resolved": "0.2 eV"}, "barrier for electrons": {"bar": "missed, with only four measured junctions against the six needed, though those were 0.05 eV off on average", "least_change_taken_as_resolved": "0.2 eV"}}}, "limits": "The atoms are at rest and the interfaces abrupt. Each layer is taken as coherent and uniform, whether or not it could be grown so. This method's gaps are mostly too small, by up to about 0.3 eV in cubic III–V compounds, 0.5 in cubic II–VI ones and 0.9 in ZnO, so it can close a narrow gap that is really open. Against the centre of the top levels in cells of 256 atoms, in r²SCAN without spin–orbit coupling, an alloy's valence edge was mostly within 0.04 eV, but up to 0.12 too low in alloys of very unlike anions, whose highest, partly localised level lay up to 0.18 above it. The small cell also mixes the valleys, so the conduction edge can lie 0.3 eV above the cell's lowest level, and is then uncertain by about 0.1.", "definition": "A barrier is the step in energy that a carrier meets in passing from the first layer into the second, as the mean of the superlattice's two interfaces. For electrons it is the second layer's conduction edge less the first's, and for holes the first layer's valence edge less the second's.", "barriers_eV": {"HSE06": {"electrons": 0.028, "holes": -0.124}, "HSE06 with spin–orbit coupling": {"electrons": 0.028, "holes": -0.163}}, "alignment_as_calculated": "of type II, with electrons in the first layer and holes in the second, whose edges lie 0.68 eV apart, though its smaller barrier is near enough to zero for the method's error to change the type", "first_layer": {"material": "Si0.21875Ge0.78125", "cell": "one special quasirandom structure of 32 atoms", "unstrained_a_by_Vegards_law_A": 5.602, "mean_strain_in_plane_percent": 0.62, "strain_along_growth_axis_percent": -0.6, "mean_tensile_stress_in_plane_GPa": 1.0, "mean_bond_lengths_A": {"Ge–Ge": 2.449, "Si–Ge": 2.408, "Si–Si": 2.377}, "band_gap_eV": {"HSE06": 0.904, "HSE06 with spin–orbit coupling": 0.846}, "HSE06_valleys_above_conduction_edge_eV": {"Δ": [0.13, 0.13, 0.0], "L": [0.1, 0.09, 0.09, 0.07], "X": [0.25, 0.27, 0.12], "Γ": [0.55]}, "splitting_of_top_two_valence_bands_from_its_parents_under_this_strain_eV": 0.06, "small_cells_own_highest_level_above_the_valence_edge_eV": 0.002, "structure_before_relaxing": {"cell_A": [[7.972, 0.0, 0.0], [0.0, 7.972, 0.0], [0.0, 0.0, 11.139]], "symbols": ["Ge", "Si", "Ge", "Si", "Ge", "Si", "Ge", "Si", "Ge", "Ge", "Si", "Ge", "Ge", "Ge", "Ge", "Ge", "Si", "Si", "Ge", "Ge", "Ge", "Ge", "Ge", "Ge", "Ge", "Ge", "Ge", "Ge", "Ge", "Ge", "Ge", "Ge"], "positions_A": [[0.0, 0.0, 0.696], [1.993, 0.0, 2.088], [1.993, 1.993, 3.481], [0.0, 1.993, 4.873], [0.0, 0.0, 6.265], [1.993, 0.0, 7.658], [1.993, 1.993, 9.05], [0.0, 1.993, 10.442], [0.0, 3.986, 0.696], [1.993, 3.986, 2.088], [1.993, 5.979, 3.481], [0.0, 5.979, 4.873], [0.0, 3.986, 6.265], [1.993, 3.986, 7.658], [1.993, 5.979, 9.05], [0.0, 5.979, 10.442], [3.986, 0.0, 0.696], [5.979, 0.0, 2.088], [5.979, 1.993, 3.481], [3.986, 1.993, 4.873], [3.986, 0.0, 6.265], [5.979, 0.0, 7.658], [5.979, 1.993, 9.05], [3.986, 1.993, 10.442], [3.986, 3.986, 0.696], [5.979, 3.986, 2.088], [5.979, 5.979, 3.481], [3.986, 5.979, 4.873], [3.986, 3.986, 6.265], [5.979, 3.986, 7.658], [5.979, 5.979, 9.05], [3.986, 5.979, 10.442]]}, "structure_after_relaxing": {"cell_A": [[7.972, 0.0, 0.0], [0.0, 7.972, 0.0], [0.0, 0.0, 11.137]], "symbols": ["Ge", "Si", "Ge", "Si", "Ge", "Si", "Ge", "Si", "Ge", "Ge", "Si", "Ge", "Ge", "Ge", "Ge", "Ge", "Si", "Si", "Ge", "Ge", "Ge", "Ge", "Ge", "Ge", "Ge", "Ge", "Ge", "Ge", "Ge", "Ge", "Ge", "Ge"], "positions_A": [[0.004, 0.023, 0.725], [2.011, -0.017, 2.089], [1.97, 1.961, 3.474], [0.005, 1.977, 4.859], [0.032, 0.025, 6.258], [1.985, 0.008, 7.658], [1.969, 1.957, 9.062], [0.009, 1.979, 10.454], [0.01, 3.962, 0.672], [1.985, 4.006, 2.112], [1.992, 6.011, 3.447], [0.03, 5.997, 4.837], [0.004, 3.963, 6.221], [1.988, 3.976, 7.662], [1.992, 6.013, 9.031], [0.004, 5.992, 10.446], [3.982, 0.0, 0.752], [5.961, 0.007, 2.067], [6.002, 1.955, 3.48], [3.981, 1.981, 4.866], [3.955, 0.002, 6.288], [5.988, 0.005, 7.651], [6.002, 1.984, 9.086], [3.977, 1.954, 10.477], [3.977, 3.985, 0.703], [5.988, 3.977, 2.087], [5.979, 6.014, 3.451], [3.955, 5.993, 4.844], [3.981, 3.987, 6.252], [5.984, 3.981, 7.656], [5.979, 5.987, 9.054], [3.981, 6.018, 10.47]]}}, "second_layer": {"material": "Ge", "cell": "four atoms", "unstrained_a_by_Vegards_law_A": 5.65, "mean_strain_in_plane_percent": -0.23, "strain_along_growth_axis_percent": 0.22, "mean_tensile_stress_in_plane_GPa": -0.4, "mean_bond_lengths_A": {"Ge–Ge": 2.445}, "band_gap_eV": {"HSE06": 0.808, "HSE06 with spin–orbit coupling": 0.712}, "HSE06_valleys_above_conduction_edge_eV": {"L": [0.0, 0.0, 0.0, 0.0], "Γ": [0.1], "Δ": [0.21, 0.21, 0.25], "X": [0.41, 0.41, 0.45]}, "r2SCAN_splitting_of_top_two_valence_bands_eV": 0.024, "structure_before_relaxing": {"cell_A": [[3.986, 0.0, 0.0], [0.0, 3.986, 0.0], [0.0, 0.0, 5.662]], "symbols": ["Ge", "Ge", "Ge", "Ge"], "positions_A": [[0.0, 0.0, 0.708], [1.993, 0.0, 2.123], [1.993, 1.993, 3.539], [0.0, 1.993, 4.954]]}, "structure_after_relaxing": {"cell_A": [[3.986, 0.0, 0.0], [0.0, 3.986, 0.0], [0.0, 0.0, 5.662]], "symbols": ["Ge", "Ge", "Ge", "Ge"], "positions_A": [[0.0, 0.0, 0.708], [1.993, 0.0, 2.123], [1.993, 1.993, 3.539], [0.0, 1.993, 4.954]]}}, "superlattice_before_relaxing": {"cell_A": [[7.972, 0.0, 0.0], [0.0, 7.972, 0.0], [0.0, 0.0, 33.692]], "symbols": ["Ge", "Si", "Ge", "Si", "Ge", "Si", "Ge", "Si", "Ge", "Ge", "Si", "Ge", "Ge", "Ge", "Ge", "Ge", "Si", "Si", "Ge", "Ge", "Ge", "Ge", "Ge", "Ge", "Ge", "Ge", "Ge", "Ge", "Ge", "Ge", "Ge", "Ge", "Ge", "Si", "Ge", "Si", "Ge", "Ge", "Si", "Ge", "Si", "Si", "Ge", "Ge", "Ge", "Ge", "Ge", "Ge", "Ge", "Ge", "Ge", "Ge", "Ge", "Ge", "Ge", "Ge", "Ge", "Ge", "Ge", "Ge", "Ge", "Ge", "Ge", "Ge", "Ge", "Ge", "Ge", "Ge", "Ge", "Ge", "Ge", "Ge", "Ge", "Ge", "Ge", "Ge", "Ge", "Ge", "Ge", "Ge", "Ge", "Ge", "Ge", "Ge", "Ge", "Ge", "Ge", "Ge", "Ge", "Ge", "Ge", "Ge", "Ge", "Ge", "Ge", "Ge"], "positions_A": [[0.004, 0.023, 0.725], [2.011, 7.954, 2.089], [1.97, 1.961, 3.474], [0.005, 1.977, 4.859], [0.032, 0.025, 6.258], [1.985, 0.008, 7.658], [1.969, 1.957, 9.062], [0.009, 1.979, 10.454], [0.01, 3.962, 0.672], [1.985, 4.006, 2.112], [1.992, 6.011, 3.447], [0.03, 5.997, 4.837], [0.004, 3.963, 6.221], [1.988, 3.976, 7.662], [1.992, 6.013, 9.031], [0.004, 5.992, 10.446], [3.982, 0.0, 0.752], [5.961, 0.007, 2.067], [6.002, 1.955, 3.48], [3.981, 1.981, 4.866], [3.955, 0.002, 6.288], [5.988, 0.005, 7.651], [6.002, 1.984, 9.086], [3.977, 1.954, 10.477], [3.977, 3.985, 0.703], [5.988, 3.977, 2.087], [5.979, 6.014, 3.451], [3.955, 5.993, 4.844], [3.981, 3.987, 6.252], [5.984, 3.981, 7.656], [5.979, 5.987, 9.054], [3.981, 6.018, 10.47], [0.004, 0.023, 11.862], [2.011, 7.954, 13.225], [1.97, 1.961, 14.611], [0.005, 1.977, 15.996], [0.01, 3.962, 11.809], [1.985, 4.006, 13.248], [1.992, 6.011, 14.584], [0.03, 5.997, 15.974], [3.982, 0.0, 11.889], [5.961, 0.007, 13.204], [6.002, 1.955, 14.617], [3.981, 1.981, 16.003], [3.977, 3.985, 11.84], [5.988, 3.977, 13.224], [5.979, 6.014, 14.588], [3.955, 5.993, 15.981], [0.0, 0.0, 17.413], [1.993, 0.0, 18.829], [1.993, 1.993, 20.244], [0.0, 1.993, 21.66], [0.0, 0.0, 23.075], [1.993, 0.0, 24.491], [1.993, 1.993, 25.907], [0.0, 1.993, 27.322], [0.0, 0.0, 28.738], [1.993, 0.0, 30.153], [1.993, 1.993, 31.569], [0.0, 1.993, 32.984], [0.0, 3.986, 17.413], [1.993, 3.986, 18.829], [1.993, 5.979, 20.244], [0.0, 5.979, 21.66], [0.0, 3.986, 23.075], [1.993, 3.986, 24.491], [1.993, 5.979, 25.907], [0.0, 5.979, 27.322], [0.0, 3.986, 28.738], [1.993, 3.986, 30.153], [1.993, 5.979, 31.569], [0.0, 5.979, 32.984], [3.986, 0.0, 17.413], [5.979, 0.0, 18.829], [5.979, 1.993, 20.244], [3.986, 1.993, 21.66], [3.986, 0.0, 23.075], [5.979, 0.0, 24.491], [5.979, 1.993, 25.907], [3.986, 1.993, 27.322], [3.986, 0.0, 28.738], [5.979, 0.0, 30.153], [5.979, 1.993, 31.569], [3.986, 1.993, 32.984], [3.986, 3.986, 17.413], [5.979, 3.986, 18.829], [5.979, 5.979, 20.244], [3.986, 5.979, 21.66], [3.986, 3.986, 23.075], [5.979, 3.986, 24.491], [5.979, 5.979, 25.907], [3.986, 5.979, 27.322], [3.986, 3.986, 28.738], [5.979, 3.986, 30.153], [5.979, 5.979, 31.569], [3.986, 5.979, 32.984]]}, "superlattice_after_relaxing": {"cell_A": [[7.972, 0.0, 0.0], [0.0, 7.972, 0.0], [0.0, 0.0, 33.692]], "symbols": ["Ge", "Si", "Ge", "Si", "Ge", "Si", "Ge", "Si", "Ge", "Ge", "Si", "Ge", "Ge", "Ge", "Ge", "Ge", "Si", "Si", "Ge", "Ge", "Ge", "Ge", "Ge", "Ge", "Ge", "Ge", "Ge", "Ge", "Ge", "Ge", "Ge", "Ge", "Ge", "Si", "Ge", "Si", "Ge", "Ge", "Si", "Ge", "Si", "Si", "Ge", "Ge", "Ge", "Ge", "Ge", "Ge", "Ge", "Ge", "Ge", "Ge", "Ge", "Ge", "Ge", "Ge", "Ge", "Ge", "Ge", "Ge", "Ge", "Ge", "Ge", "Ge", "Ge", "Ge", "Ge", "Ge", "Ge", "Ge", "Ge", "Ge", "Ge", "Ge", "Ge", "Ge", "Ge", "Ge", "Ge", "Ge", "Ge", "Ge", "Ge", "Ge", "Ge", "Ge", "Ge", "Ge", "Ge", "Ge", "Ge", "Ge", "Ge", "Ge", "Ge", "Ge"], "positions_A": [[0.005, -0.007, 0.728], [2.016, 7.95, 2.083], [1.969, 1.962, 3.465], [0.006, 1.976, 4.854], [0.033, 0.026, 6.255], [1.984, 0.01, 7.657], [1.968, 1.956, 9.063], [0.01, 1.979, 10.456], [0.004, 3.992, 0.68], [1.99, 4.011, 2.103], [1.999, 6.011, 3.447], [0.032, 5.999, 4.831], [0.005, 3.963, 6.218], [1.987, 3.976, 7.662], [1.992, 6.015, 9.032], [0.006, 5.994, 10.45], [3.982, 0.001, 0.737], [5.957, 0.003, 2.061], [6.004, 1.954, 3.475], [3.981, 1.981, 4.862], [3.954, 0.005, 6.29], [5.989, 0.006, 7.652], [6.003, 1.984, 9.089], [3.975, 1.954, 10.479], [3.984, 3.984, 0.692], [5.984, 3.982, 2.092], [5.973, 6.017, 3.454], [3.954, 5.995, 4.851], [3.982, 3.985, 6.253], [5.985, 3.98, 7.657], [5.98, 5.988, 9.057], [3.98, 6.019, 10.472], [0.004, 0.025, 11.867], [2.011, 7.956, 13.232], [1.97, 1.959, 14.625], [-0.0, 1.977, 16.005], [0.013, 3.962, 11.811], [1.983, 4.005, 13.258], [1.99, 6.014, 14.59], [0.027, 5.997, 15.98], [3.982, 0.002, 11.893], [5.96, 0.009, 13.209], [6.001, 1.96, 14.62], [3.986, 1.984, 16.018], [3.973, 3.985, 11.843], [5.988, 3.976, 13.221], [5.981, 6.01, 14.585], [3.958, 5.99, 15.978], [0.004, 0.025, 17.401], [1.987, 0.004, 18.832], [1.992, 1.997, 20.242], [-0.003, 1.995, 21.654], [-0.001, 0.0, 23.071], [1.993, -0.001, 24.488], [1.993, 1.994, 25.906], [0.0, 1.997, 27.327], [-0.0, -0.0, 28.737], [1.996, -0.002, 30.147], [2.0, 1.98, 31.575], [0.007, 1.98, 32.986], [0.004, 3.964, 17.366], [1.984, 3.982, 18.812], [1.984, 5.974, 20.234], [-0.001, 5.976, 21.659], [-0.001, 3.984, 23.074], [1.993, 3.985, 24.488], [1.992, 5.976, 25.907], [-0.001, 5.974, 27.328], [-0.0, 3.985, 28.758], [2.002, 3.986, 30.172], [2.002, 5.99, 31.578], [-0.001, 5.991, 32.975], [3.981, -0.008, 17.424], [5.984, -0.003, 18.822], [5.979, 1.998, 20.228], [3.989, 1.996, 21.652], [3.987, -0.002, 23.067], [5.979, -0.001, 24.49], [5.979, 1.994, 25.907], [3.986, 1.995, 27.322], [3.987, 0.0, 28.732], [5.977, 0.002, 30.15], [5.973, 1.98, 31.586], [3.98, 1.954, 33.013], [3.981, 3.995, 17.401], [5.987, 3.99, 18.802], [5.987, 5.974, 20.234], [3.986, 5.976, 21.645], [3.987, 3.987, 23.07], [5.978, 3.986, 24.489], [5.98, 5.976, 25.908], [3.987, 5.976, 27.323], [3.987, 3.984, 28.744], [5.971, 3.983, 30.175], [5.97, 5.991, 31.576], [3.988, 6.017, 33.014]]}, "run_times": ["r²SCAN+rVV10 relaxation of a strained layer in VASP, 2 runs (4 to 32 atoms): 104 to 2,015 s each on 16 vCPUs (AMD EPYC).", "r²SCAN and HSE06 levels of a strained layer in VASP, 2 runs (4 to 32 atoms): 133 to 3,290 s each on 16 vCPUs (AMD EPYC, Intel Xeon).", "r²SCAN levels of a strained layer, without and with spin–orbit coupling, in VASP, 2 runs (4 to 32 atoms): 51 to 803 s each on 16 vCPUs (AMD EPYC, Intel Xeon).", "r²SCAN relaxation of the superlattice in VASP (96 atoms): 1,224 s on 60 vCPUs (AMD EPYC)."]}